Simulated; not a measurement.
{"formula": "PtHg2", "space_group": "P4/mmm", "property": "relaxed structure and ground state", "method": {"name": "r²SCANh", "program": "dft", "in_general": "The crystal is relaxed with density functional theory in a plane-wave PAW code, using r²SCANh, a hybrid of r²SCAN with a tenth of exact exchange, with spin. DFT starts from a learned potential's guess (PET-MAD or PET-OMat) where that lies near the starting structure, and from the starting structure too where the guess goes far. A few collinear magnetic orders are tried wherever a moment survives, and the relaxation keeps the starting symmetry unless such an order lowers it. All this is at 0 K, for perfectly ordered crystals, without zero-point energy, spin–orbit coupling, a Hubbard U or long-range dispersion forces. Here r²SCAN relaxes each crystal first and searches its magnetic orders. r²SCANh then relaxes it again on a coarser k-mesh, and its energy is corrected to the usual mesh by the change that r²SCAN shows between the two. That leaves an error of about 2 meV per atom in an insulator, and up to 20 in a metal. Where both functionals give a crystal no moments and a gap of over 0.15 eV, and r²SCAN shows that the coarser mesh displaces its structure, that is corrected in the same way."}, "notes": ["r²SCANh began from r²SCAN's result, and ran on a coarser k-mesh. Its energy is corrected to the usual mesh by the change that r²SCAN shows between the two, which in a metal leaves it uncertain by 5 to 20 meV per atom."], "values": {"volume_Å3_per_atom": 22.14, "density_g_per_cm3": 14.91, "formation_energy_eV_per_atom": -0.15, "band_gap_eV": 0.0, "magnetic_order": "none"}, "structure": {"cell": {"a": 4.742, "c": 2.953}, "sites": [["Pt", "1a", 0, 0, 0], ["Hg", "2e", 0, 0.5, 0.5]], "relaxed_in": "r²SCANh", "starting_structure": "a measured one from the Crystallography Open Database", "before_relaxation": {"space_group": "P4/mmm", "cell": {"a": 4.687, "c": 2.913}, "sites": [["Pt", "1a", 0, 0, 0], ["Hg", "2e", 0, 0.5, 0.5]]}}, "measured": ["Measured at an unlisted temperature: a = 4.687 Å and c = 2.913 Å (Monatshefte für Chemie 84, 211, 1953; COD 1523216). The relaxed volume is 3.8% larger."], "notes_on_the_results": {"notes": ["Relaxed PtHg₂: space group P4/mmm, 3 atoms in the primitive cell, 22.14 Å³ per atom, 14.91 g/cm³", "Neighbours: Pt has 8 Hg at 2.79 Å and 2 Pt at 2.95 Å. Hg has 4 Pt at 2.79 Å and 6 Hg (2 at 2.95 and 4 at 3.35 Å).", "Formation energy: −0.150 eV per atom, from fcc Pt (space group Fm-3m, ferromagnetic in the lowest state that our search found in r²SCANh, unlike the real metal) and bcc Hg (space group Im-3m; r²SCANh puts this form 12 meV per atom lower than α-Hg).", "Magnetism: no moments. No lower state with moments came from a search in r²SCAN, or from a start with high spins in r²SCANh.", "r²SCAN had relaxed the crystal to 22.34 Å³ per atom.", "Band gap (r²SCANh): none, so it is a metal."]}, "run_times": {"this_calculation": ["r²SCAN single point, 6 runs (3 atoms): from 2 s (539 k-points) to 12 s (3,000 k-points) on 4 vCPUs, summing to 43 s.", "r²SCAN relaxation (3 atoms, 576 k-points, 5 steps): 39 s on 4 vCPUs (Intel Xeon).", "r²SCAN relaxation (3 atoms, 3,000 k-points, 6 steps): 13 s on 16 vCPUs (AMD EPYC).", "r²SCANh single point, 3 runs (3 atoms, 539 k-points): from 46 s to 63 s (spin-polarised) on 16 vCPUs, summing to 2.7 min.", "r²SCANh relaxation (3 atoms, 539 k-points, 5 steps): 83 s on 16 vCPUs (AMD EPYC).", "Together these used 74 vCPU-minutes."]}}